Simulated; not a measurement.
{"formula": "La3AlO6", "space_group": "Cmc2_1", "property": "point defect", "of": {"defect": "Si on Al's site"}, "method": {"name": "r²SCAN supercell at one k-point, searched from several starting structures in PBEsol, relaxed in VASP, given its energies by single points in our DFT code, corrected for its size, and set against HSE06's band edges", "program": "VASP 6.6.1 for the supercells' structures, with our DFT code for their energies, our DFT code for the band edges and the permittivity, and pydefect 0.10.1 for the correction", "known_error": "Twenty donors' levels were 0.15 eV from measured ones on average, but the seven deeper than 0.1 eV were 0.4 off and the worst 1.4; formation energies were 0.5 eV off for Schottky and Frenkel pairs, nearly all in halides, and a like calculation of neutral oxygen vacancies was 0.8 eV off. All those tests but the oxygen vacancies' had VASP's energies for the supercells, and not our DFT code's. The cells weren't relaxed again in our DFT code, which would usually change the energies only slightly."}, "notes": ["Charges from +1 to −1 were calculated, in a supercell of 80 atoms whose images lie 10.9 Å apart. There, at one mean-value k-point, away from Γ, VASP relaxed twelve defect structures with PBEsol, and then, with r²SCAN, the best at each charge that the defect held. A relaxation stops, often at its first step in the second functional, once it is predicted to gain under 4 meV more in the first or 8 meV in the second, and that gain is counted. One that runs out of steps may have up to 50 meV left. The size correction (after Kumagai and Oba) uses a static permittivity of 16.1 to 18.8 by axis.", "The remaining notes are on the crystal's structure and ground state.", "The gap in r²SCAN is typically 20 to 30% too narrow, by our tests."], "caution": "Some of these results are doubtful; see the notes after them.", "values": {"host_band_gap_eV": 5.8, "stable_charges": [1, 0], "further_charges_may_be_stable": true, "transition_levels": [{"charges": "+1/0", "above_valence_band_eV": null, "below_conduction_band_eV": null}], "formation_energy_with_fermi_level_at_valence_band_top_eV": {"+1": -4.2, "0": null}, "formation_energy_with_fermi_level_in_mid_gap_eV": -1.3, "growth_for_these_energies": {"favours_the_defect": "most", "chemical_potentials_from_elements_at_0_K_eV": {"Si": -0.27, "Al": -1.25}, "in_equilibrium_with": ["the phases into which the crystal would decompose, in its place", "solid La₂O₃ from the Materials Project", "solid LaAlO₃ from the Materials Project", "solid La₆Si₁₁ (structure by analogy)", "solid La₄SiO₈ (structure by analogy)"]}, "unpaired_electrons": {"+1": 0, "0": 1}}, "structure": {"cell": {"a": 9.367, "b": 11.782, "c": 5.637}, "sites": [["La", "4a", 0, 0.1062, 0], ["La", "8b", 0.1929, 0.3924, 0.0357], ["Al", "4a", 0, 0.307, 0.5763], ["O", "4a", 0, 0.2875, 0.2642], ["O", "4a", 0, 0.4487, 0.6876], ["O", "8b", 0.147, 0.2418, 0.726], ["O", "8b", 0.159, 0.0107, 0.2715]], "relaxed_in": "r²SCAN", "starting_structure": "a calculated one from the Materials Project"}, "ground_state": {"method": "r²SCAN", "program": "our DFT code", "energy_above_hull_meV_per_atom": 23, "magnetic_order": "none"}, "notes_on_the_results": {"notes": ["Aligned by the mean electrostatic potential, HSE06's valence-band top lies 0.68 eV below r²SCAN's, and its conduction-band bottom 0.38 eV above r²SCAN's, whose gap is 4.73 eV with the supercell's settings. Unless it is said below, a deep level stays put while those edges move, so its depth changes by that edge's shift.", "The formation energies and levels are from single points in our DFT code with r²SCAN, at the same k-point, on the structures that VASP relaxed: the perfect cell's and the defect's at charges of +1, 0 and −1, and also as the trapped electron distorts it. The elements' energies are our DFT code's too, as the chemical potentials are. The structures, the spins, the orbitals that decide which states count and the relaxation that follows a capture are VASP's. So are r²SCAN's own gap and band edges above.", "At a charge of +1, it has 4 O at 1.65 Å, where Al had 4 O at 1.78 Å. At a charge of −1, it has 3 O at 1.70 Å, where Al had 4 O at 1.78 Å (of which 1 O is now 3.31 Å away), and lies 0.9 Å off the site. At a charge of 0 the defect has the localised electron. It is shared by two La, which close from 3.64 to 3.49 Å and hold 38% of its orbital each.", "These energies put the crystal 23 meV per atom above its competing phases of other formulas, which is within the functional's error, so it is taken as level with them, which narrows the chemical potentials' range or fixes them.", "The following capture's numbers are only for information, and aren't settled, since the energy of one of its two charges isn't. At a charge of 0 the defect can capture a hole from the valence-band top, which frees 5.03 eV. The atoms then move, by 2.0 amu^½ Å in mass-weighted distance, and give 0.73 eV to phonons, so the emission peaks at 4.29 eV. Of that relaxation, 0.32 eV is the correction for the cell's size, mostly for the ions' polarisation beyond it. The motion and its forces are only those within the cell. By the forces that set off that motion, the phonons' mean energy is 59 meV, and so the Huang–Rhys factor is 13. That makes the band 0.49 eV wide at half its height in the cold, and 0.54 eV at 300 K. The two states' parabolas cross 6.3 eV up, which is the classical barrier to capture without light. Any error in HSE06's gap passes into these energies.", "Much of the conduction-band bottom lies on La, whose 4f levels r²SCAN misplaces, so the defect's levels are less sure than usual.", "At a charge of 0 the electron settles on La, whose empty 4f levels r²SCAN puts too low, so that charge's energy and levels aren't settled. Whether a charge more negative than 0 is stable isn't known, since that turns on an energy that this method can't give.", "These numbers aren't settled, and are only for information. With the Fermi level at the valence-band top, the formation energy came out at 0.83 eV at a charge of 0 and 6.04 eV at −1. A localised carrier's energy is from an orbital of the distorted cell without it, and moves with its band edge from r²SCAN to HSE06. Counted from the valence-band top, the runs put the level (+1/0) at 5.03 eV and the level (0/−1) at 5.21 eV.", "O₂ is taken as no richer than at 1000 K and 1 bar, and all else is at 0 K. With the Fermi level less than 4.20 eV above the valence-band top its energy is below zero, so it would form until it had pushed the Fermi level back.", "Only the nearest neighbours are listed, so longer bonds may be left out. HSE06 often makes so wide a gap too narrow, by a few tenths of an eV or, in the widest, by over 2 eV, so levels may lie further from one edge or both than is given, and one just inside the true gap may be missed. The edges' error also passes into the formation energies of charged states, and of those with a shallow or localised carrier.", "Since r²SCAN puts La's 4f levels too low, the charge of 0 may not be stable at all."]}, "run_times": {"this_property": ["Our DFT code, r²SCAN single point, 6 runs: from 15 s (20 atoms, 32 k-points) to 47 s (80 atoms, 1 k-point, spin-polarised) on 4 vCPUs, summing to 2.8 min.", "Our DFT code, HSE06 single point (20 atoms, 16 k-points): 80 s on 16 vCPUs (AMD EPYC).", "Our DFT code, r²SCAN single point with band energies, 2 runs (20 atoms, 54 k-points): 22 s (bands at 4 k-points) and 42 s (bands at 14 k-points) on 4 vCPUs.", "Our DFT code, r²SCAN DFPT Γ-point phonons, permittivity and Born charges with their ground state (20 atoms, 32 k-points, further k-points of its own for the field's response): 48 s on 16 vCPUs (AMD EPYC).", "pydefect, finite-size charge corrections, 20 runs: 2 to 5 s each on 4 vCPUs (AMD EPYC), summing to 56 s.", "Its runs, timed or not, include those on the perfect crystal, and any on an element, but not those behind its hull of competing phases."]}}